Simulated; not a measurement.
{"formula": "Ca3Ni3Cu", "space_group": "Cmcm", "property": "relaxed structure and formation energy", "method": {"name": "r²SCAN", "program": "dft", "known_error": "On alloys and other crystals with few anions or none in our tests, it missed measured formation enthalpies by 0.05 eV per atom and volumes by 1.5% on average. Its competing phases and elements may have used any of our builds. Put on one zero, their energies agreed within 0.13 meV per atom in nine of ten, but about one magnetic run in fifty ended in another state."}, "notes": ["A learned potential took the relaxation's first steps, and DFT finished it. No distortion of lower symmetry was looked for, except any that an order of spins or orbitals brings, so the crystal may be unstable against one.", "The hull is built from a list of measured and predicted phases of these elements, in the same method. Most of those were relaxed by a learned potential and then loosely by DFT, which in a few left the potential's cell as it was.", "In our tests the cohesive energies of 22 transition metals missed by 0.4 eV per atom on average, and a compound carries its elements' errors in proportion.", "The states at the Fermi level are averaged over about 0.1 eV.", "A label such as Ca1 counts that element's sites, in the structure's order.", "The formation energy is relative to fcc Ca, ferromagnetic fcc Ni and fcc Cu.", "Our list of phases has no other structure of this formula, so none was compared."], "structure": {"cell": {"a": 4.192, "b": 10.116, "c": 12.648}, "sites": [["Ca", "4c", 0, 0.0153, 0.25], ["Ca", "8f", 0, 0.2733, 0.6035], ["Ni", "4c", 0, 0.3287, 0.25], ["Ni", "8f", 0, 0.4372, 0.0842], ["Cu", "4a", 0, 0, 0]], "relaxed_in": "r²SCAN", "before_relaxation": {"source": "a calculated one from the Alexandria database", "space_group": "Cmcm", "cell": {"a": 4.237, "b": 10.164, "c": 12.767}, "sites": [["Ca", "4c", 0, 0.0139, 0.25], ["Ca", "8f", 0, 0.2747, 0.6036], ["Ni", "4c", 0, 0.324, 0.25], ["Ni", "8f", 0, 0.4363, 0.085], ["Cu", "4a", 0, 0, 0]]}}, "values": {"formation_energy_eV_per_atom": -0.091, "energy_above_hull_meV_per_atom": 25, "cohesive_energy_eV_per_atom": 3.53, "band_gap_eV": 0.0, "states_at_fermi_level_per_eV_per_atom": 0.64, "unenhanced_sommerfeld_coefficient_mJ_per_K2_per_mol_of_atoms": 1.5, "density_g_per_cm3": 4.46, "volume_Å3_per_atom": 19.15, "magnetic_order": "none", "dimensions_of_bonding": 3, "is_polar": false, "nearest_neighbours_Å": {"Ni–Ni": 2.37, "Ni–Cu": 2.44, "Ca–Ni": 2.82}, "neighbours": {"Ca1": "7 Ni (2 at 2.82, 4 at 3.07 and 1 at 3.17 Å), 2 Cu at 3.17 Å and 6 Ca (2 at 3.46 and 4 at 3.52 Å)", "Ca2": "6 Ni at 2.90 to 3.00 Å, 3 Cu (1 at 3.06 and 2 at 3.37 Å) and 6 Ca at 3.39 to 3.71 Å", "Ni1": "2 Ni at 2.37 Å (125° apart) and 7 Ca (2 at 2.82, 4 at 2.98 and 1 at 3.17 Å)", "Ni2": "2 Ni at 2.37 and 2.48 Å, 2 Cu at 2.44 Å and 6 Ca at 2.90 to 3.07 Å", "Cu": "4 Ni at 2.44 Å and 8 Ca (2 at 3.06, 2 at 3.17 and 4 at 3.37 Å) [icosahedron]"}, "lowest_mixture_of_other_formulas": [{"formula": "CaNi2", "space_group": "Fd-3m", "share_of_atoms": 0.429, "formation_energy_eV_per_atom": -0.121, "structure_is_from": "the Materials Project"}, {"formula": "CaCu", "space_group": "P2_1/m", "share_of_atoms": 0.286, "formation_energy_eV_per_atom": -0.108, "structure_is_from": "the Materials Project"}, {"formula": "CaNi", "space_group": "R-3m", "share_of_atoms": 0.286, "formation_energy_eV_per_atom": -0.114, "structure_is_from": "Alexandria"}], "energy_above_that_mixture_meV_per_atom": 25}, "notes_on_the_results": {"notes": ["The relaxed crystal is itself among the listed phases, one from Alexandria.", "No lower state came from starting with parallel or opposed spins."]}, "run_times": {"relaxation_and_ground_state": ["The learned potential PET-OMat, first guess at the structure, which DFT may not use (14 atoms): 7 s on 4 vCPUs (AMD EPYC).", "r²SCAN single point, 2 runs (14 atoms): 20 s (180 k-points, light settings) and 26 s (40 k-points, spin-polarised) on 4 vCPUs (AMD EPYC).", "r²SCAN single point, 9 runs: from 6 s (14 atoms, 180 k-points, spin-polarised, light settings) to 51 s (28 atoms, 90 k-points, spin-polarised, light settings) on 16 vCPUs (AMD EPYC), summing to 3.2 min.", "r²SCAN relaxation (14 atoms, 180 k-points, 4 steps): 17 s on 16 vCPUs (AMD EPYC).", "r²SCAN single point with band energies (14 atoms, 160 k-points, bands at 147 k-points): 13 s on 16 vCPUs (AMD EPYC).", "Together these used 63 vCPU-minutes."]}}